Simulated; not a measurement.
{"formula": "FeV2O6", "space_group": "C2/c", "property": "orbital make-up of the electronic states", "method": {"name": "r²SCAN+U (U = 2.5 eV on Fe and 1 eV on V), with Löwdin's projections of the states", "program": "our DFT code", "known_error": "In our tests on eleven compounds of Cr to Ni, VASP's U, which acts on other orbitals than our DFT code's, gave the d states 1 to 9 points more of the valence edge, in one made the lowest empty state another band's, and moved the d states' centre up by up to 0.4 eV and the anion's p down by up to 0.6 in the five where those were compared, while another choice of orbitals often changes a share by 10 to 60% of itself."}, "notes": ["Our DFT code projects the states on free atoms' orbitals, made orthogonal by Löwdin's method, and our own script averages over energy, so counts and shares are approximate.", "A shell's centre is the mean energy of the middle 80% of its filled states, over all its element's atoms, and its marks are the means around their 10% and 90% points. Its count includes its share of the bonds, so a formally empty shell has one too.", "What a shell has below the lowest energy that is counted, as in the 2s bands of N, O and F, is left out, so its count can be short.", "Energies are from the valence-band top, and states are counted down to −12 eV. A shell may have gaps between its marks, so its centre is a mean and needn't be a level. Weight in a distant band can pull a mark far out, and the centre too.", "The U lowers the filled states of the shell that it acts on and raises the empty ones, so these figures depend on its size.", "The shares of the highest filled and the lowest empty state are means over any states that are degenerate with them. Those within 0.3 eV can differ, since a flatter band nearby can outweigh that state.", "The rest of the states lies in shells that aren't named, such as most elements' outer s, or in no orbital, as between the atoms. Most metals' empty p shells aren't projected on, so their neighbours' counts and shares take in part of that weight.", "The remaining notes are on the crystal's structure and ground state.", "In our tests on oxides, the gap in r²SCAN with a U missed measured ones by 0.5 eV on average, and was about as often too wide as too narrow.", "r²SCAN+U can choose the wrong magnetic order, or give one to a crystal that really has none."], "caution": "The crystal's structure or ground state is in some doubt; see the notes after the results.", "values": {"filled_shells": {"Fe 3d": {"electrons_per_atom": 6.1, "centre_eV": -3.59, "lower_mark_eV": -6.2, "upper_mark_eV": -0.4}, "V 3d": {"electrons_per_atom": 2.9, "centre_eV": -5.07, "lower_mark_eV": -6.2, "upper_mark_eV": -3.0}, "O 2p": {"electrons_per_atom": 4.8, "centre_eV": -4.17, "lower_mark_eV": -6.1, "upper_mark_eV": -2.3}}, "shares_within_0.3_eV_of_the_valence_band_top_percent": {"Fe 3d": 85, "O 2p": 7, "V 3d": 7, "the rest": 1}, "shares_within_0.3_eV_of_the_conduction_band_bottom_percent": {"V 3d": 73, "O 2p": 20, "Fe 3d": 3, "the rest": 4}, "shares_of_the_highest_filled_state_percent": {"Fe 3d": 87, "O 2p": 7, "V 3d": 6, "the rest": 1}, "shares_of_the_lowest_empty_state_percent": {"V 3d": 77, "O 2p": 19, "Fe 3d": 1, "the rest": 3}}, "structure": {"cell": {"a": 9.964, "b": 9.056, "c": 5.803, "beta": 110.42}, "sites": [["Fe", "4e", 0, 0.086, 0.25], ["V", "8f", 0.2021, 0.4101, 0.2413], ["O", "8f", 0.1177, 0.0797, 0.647], ["O", "8f", 0.1388, 0.4917, 0.946], ["O", "8f", 0.1458, 0.238, 0.2225]], "relaxed_in": "r²SCAN+U (U = 2.5 eV on Fe and 1 eV on V)", "starting_structure": "a calculated one from the Materials Project"}, "ground_state": {"method": "r²SCAN+U", "program": "our DFT code", "energy_above_hull_meV_per_atom": 15, "magnetic_order": "antiferromagnetic"}, "notes_on_the_results": {"notes": ["The remaining notes are on the crystal's structure and ground state.", "The electrons with a U may settle in several states, and this is the lowest that a search found in this cell."]}, "run_times": {"this_property": ["Our DFT code, r²SCAN+U single point with density of states (36 atoms, 45 k-points, 360-point k-mesh for the density of states, spin-polarised): 12 min on 16 vCPUs (AMD EPYC)."]}}